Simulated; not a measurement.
{"formula": "IrMoO6", "space_group": "P2_1/c", "property": "pair of antisites", "of": {"defect": "Ir and Mo on each other's sites", "charge": 0}, "method": {"name": "r²SCAN supercell, relaxed in a fixed cell", "program": "dft", "known_error": "It wasn't checked against measurement; in our tests larger cells changed it by up to 0.52 eV, and may change it by more where the two atoms aren't neighbours or leave their sites."}, "notes": ["Two nearby atoms of unlike elements, from among Ir and Mo, were exchanged in an antiferromagnetic supercell of 64 atoms that repeats every 10.4 Å, and all atoms were relaxed in the fixed cell.", "The values leave out spin–orbit coupling.", "The remaining notes are on the crystal's structure and ground state.", "Without a U, r²SCAN can turn an insulating oxide or halide with moments into a metal.", "The magnetic orders were compared without spin–orbit coupling, which is strong on Ir, and can change which is lowest.", "r²SCAN can give a metal moments that are too large, or that the real one lacks, and can choose the wrong order."], "structure": {"cell": {"a": 5.203, "b": 5.255, "c": 9.076, "beta": 124.97}, "sites": [["Ir", "2a", 0, 0, 0], ["Mo", "2d", 0.5, 0, 0.5], ["O", "4e", 0.1799, 0.2101, 0.472], ["O", "4e", 0.2625, 0.709, 0.4718], ["O", "4e", 0.3053, 0.0081, 0.2494]], "relaxed_in": "r²SCAN", "starting_structure": "a calculated one from the Alexandria database"}, "values": {"energy_to_exchange_two_nearby_atoms_eV": 0.13}, "ground_state": {"method": "r²SCAN", "program": "dft", "energy_above_hull_meV_per_atom": 123, "magnetic_order": "antiferromagnetic"}, "notes_on_the_results": {"notes": ["The cheapest pair is Ir–Mo (3.72 Å), whose exchange takes 0.13 eV.", "The mean distance to the atoms that were nearest to each site goes from 1.88 to 1.92 Å with Mo on Ir's site (6 O, which end at 1.76 to 2.08 Å) and from 1.89 to 1.90 Å with Ir on Mo's site (6 O).", "The exchanged atoms' moments: Ir −0.5 μB, against −0.5 on its own site. Each is counted in a sphere whose size follows the atom's shortest bond, so part of a change can come from that. It has a net moment of 0.69 μB.", "The swap is set against the supercell relaxed without it, which lies 0.04 eV under the undistorted crystal. A learned potential (PET-OMat) gave DFT its first guesses, and found no other low minimum by pushing the atoms around this pair, leaving aside any in which it goes back. Also relaxed: Ir–Mo (3.70 Å), 0.11 eV higher.", "The remaining notes are on the crystal's structure and ground state.", "Spin–orbit coupling takes the ground state's density of states at the Fermi level from 0.15 to 0.21 per eV per atom."]}, "run_times": {"this_property": ["The learned potential PET-OMat, relaxations of a supercell with an antisite pair (64 atoms, 2 defect positions): 51 s on 16 vCPUs (Intel Xeon).", "r²SCAN relaxation in a fixed cell, 3 runs (64 atoms, 24 k-points, spin-polarised): from 62 s (6 steps) to 5.2 min (9 steps) on 16 vCPUs, summing to 11 min.", "r²SCAN single point, 10 runs (64 atoms, spin-polarised): from 49 s (24 k-points) to 20 min (192 k-points) on 16 vCPUs, summing to 45 min.", "r²SCAN single point (16 atoms, 768 k-points, spin-polarised): 5 s on one H100 GPU.", "r²SCAN single point (16 atoms, 96 k-points, spin-polarised): 34 s on 4 vCPUs (Intel Xeon 6975P-C).", "Together these used 15 vCPU-hours and 5 s of an H100.", "Its runs, timed or not, include those on the perfect crystal."]}}